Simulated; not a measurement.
{"material": "amorphous La₃₀Zr₂₉Al₂₄Hf₁₇ oxide", "family": "optical oxide films and glasses", "design": {"base": "Al", "second": "Hf", "second_percent": 17, "third": "Zr", "third_percent": 29, "fourth": "La", "fourth_percent": 30}, "nominal_atomic_percent": {"Al": 8.79, "Hf": 6.23, "La": 10.99, "O": 63.37, "Zr": 10.62}, "method": "One cell of this glass, which learned potentials quenched from the melt and DFT then relaxed. One cell's values scatter about the glass's. Springs kept the hot anions from pairing. So fast a quench leaves more disorder than a real glass has, and the composition may really crystallise or unmix. VASP then calculated the cells in r²SCAN+rVV10 at one k-point, without spin. A cell counts as relaxed if no force is over 0.15 eV/Å. A learned potential proposes how the ions follow a strain or a field, and directions in which it slides are pinned. That can leave one cell's modulus a fifth too high. The moduli are Voigt's averages, an upper bound. Neighbours are counted within 1.32 times the cation's usual distance to its three nearest anions, and their means are over the cations. The mean bond length averages each kind of bond's median. The formation energy is from the elements' crystals and molecules, whose runs had their own cutoff and k-meshes, with no correction. The electrons' responses are plain r²SCAN's. The spectrum is of independent electrons on a finer mesh, with the empty bands raised by HSE06's shift. Tauc's line is fitted where α is 30,000 to 200,000 per cm, and no gap is given where it ends well below the cells' lowest transitions. The index is at 633 nm, from ε∞ in a finite field, with that spectrum's dispersion.", "check_against_measurements": {"summary": "Against measurements on dense films and bulk glasses of oxides and oxynitrides, this method's mean error, and its root-mean-square error in a change, were: density 1% low and 5% (45 cases); Young's modulus 18% low and 21% (29 cases); index 1% high and 3% (34 cases); dielectric constant κ 3% low and 37% (76 cases); Tauc gap 13% low and 23% (31 cases, and 1 with no value). Over amorphous materials of all sorts, they were 1% high and 2% for 50 bond lengths, and 1% high and 13% for 53 coordination numbers. No formation energy or thermal conductivity was compared.", "properties": {"density": {"bar": "met", "least_change_taken_as_resolved": "12%"}, "Young's modulus": {"bar": "missed, with an error in a change of 21% (23% among films), against a bar of 11% and 64% for predicting no change", "least_change_taken_as_resolved": "26%"}, "refractive index": {"bar": "missed, with an error in a change of 4.1% among films, against a bar of 3.5% and 19% for predicting no change", "least_change_taken_as_resolved": "7%"}, "dielectric constant κ": {"bar": "missed, with an error in a change of 37% (45% among films), against a bar of 15% and 90% for predicting no change", "least_change_taken_as_resolved": "57%"}, "Tauc gap": {"bar": "missed, with an error in a change of 23%, against a bar of 9% and 39% for predicting no change", "least_change_taken_as_resolved": "26%"}, "mean bond length": {"bar": "missed, with an error in a change of 2.7% among films, against a bar of 2% and 22% for predicting no change", "least_change_taken_as_resolved": "4%"}, "mean coordination number": {"bar": "missed, with an error in a change of 13% (15% among films), against a bar of 10% and 69% for predicting no change", "least_change_taken_as_resolved": "17%"}}}, "known_limit": "In the comparison with measurements, five of nine films with much La or Zr had a calculated κ of 1.6 to 1.8 times the measured one, though two of LaLuO₃ had a third too little. So a rise in κ that comes from adding either may not be real.", "atoms_in_the_cell": {"Al": 9, "Hf": 6, "La": 11, "O": 64, "Zr": 11}, "density_g_per_cm3": 5.955, "mean_coordination": 5.946, "mean_bond_length_angstrom": 2.197, "formation_energy_ev_per_atom": -3.61, "static_dielectric_constant": 22.31, "refractive_index": 2.026, "tauc_gap_ev": 5.378, "electronic_dielectric_constant": 3.987, "hse06_gap_between_levels_at_gamma_ev": 5.307, "failures": ["It gave no elastic constants. They came out unstable, which this method's noise can cause."], "structure_from_the_learned_potential": {"cubic_cell_side_angstrom": 11.098, "positions_angstrom": {"Al": [[3.814, 3.089, 5.552], [6.801, 8.627, 4.762], [3.495, 4.427, 2.775], [9.736, 7.351, 4.729], [1.714, 7.926, 6.018], [6.249, 3.01, 3.696], [7.937, 5.018, 5.528], [8.833, 5.196, 8.531], [3.755, 0.775, 4.184]], "Hf": [[0.772, 2.844, 1.353], [9.68, 9.135, 1.929], [6.773, 0.698, 5.517], [1.131, 1.191, 6.774], [4.65, 8.969, 10.555], [1.048, 9.826, 3.947]], "La": [[9.669, 9.747, 6.869], [3.205, 1.279, 9.503], [8.121, 7.897, 10.331], [6.519, 10.801, 1.832], [7.461, 6.031, 2.35], [0.753, 6.548, 1.604], [3.887, 7.776, 3.614], [5.939, 3.75, 7.943], [10.38, 0.125, 10.272], [3.769, 5.625, 10.78], [0.421, 4.227, 4.821]], "O": [[7.112, 10.276, 6.932], [2.5, 11.05, 7.622], [8.883, 0.779, 5.678], [10.15, 2.296, 0.389], [7.455, 4.317, 4.007], [3.262, 6.009, 2.082], [10.924, 2.017, 3.157], [3.712, 3.701, 7.161], [2.939, 3.202, 1.628], [3.109, 4.186, 4.426], [4.251, 0.734, 0.616], [6.27, 10.107, 10.548], [10.291, 8.191, 0.222], [4.947, 1.561, 3.105], [0.454, 10.895, 5.594], [7.005, 10.24, 4.113], [2.708, 1.723, 5.328], [1.058, 4.803, 7.014], [1.417, 2.395, 8.537], [7.142, 1.736, 7.327], [5.521, 7.202, 10.869], [0.707, 4.5, 2.592], [8.348, 1.411, 9.52], [10.783, 2.581, 6.214], [0.988, 4.279, 11.027], [8.406, 4.18, 7.012], [9.738, 7.339, 2.961], [10.061, 9.96, 3.816], [10.391, 6.111, 9.042], [0.03, 8.087, 5.554], [2.649, 9.29, 5.421], [7.49, 1.668, 3.705], [4.599, 3.307, 10.253], [9.791, 3.582, 8.979], [6.407, 5.639, 6.182], [7.811, 8.624, 1.417], [7.494, 4.453, 9.537], [6.895, 2.252, 0.856], [5.378, 8.394, 5.868], [7.851, 6.781, 8.248], [8.556, 9.841, 9.168], [0.617, 9.985, 1.776], [2.04, 7.677, 7.709], [4.211, 9.277, 1.475], [5.299, 4.104, 2.512], [8.669, 4.932, 0.824], [8.317, 8.09, 5.464], [2.699, 6.584, 5.459], [0.006, 9.264, 8.825], [1.514, 1.118, 0.342], [2.892, 10.008, 10.3], [10.508, 0.692, 7.989], [9.534, 5.657, 5.081], [2.176, 5.574, 9.143], [4.995, 0.355, 8.297], [2.648, 10.932, 3.221], [4.735, 5.937, 8.27], [8.93, 11.079, 1.75], [1.562, 8.017, 3.285], [4.918, 8.718, 8.456], [6.213, 7.556, 3.501], [4.783, 0.001, 5.409], [5.546, 2.702, 5.356], [2.058, 7.419, 10.939]], "Zr": [[6.049, 7.181, 7.416], [6.98, 0.019, 8.798], [9.183, 2.187, 7.459], [4.875, 2.537, 1.028], [2.499, 10.555, 1.113], [0.801, 7.59, 9.353], [4.113, 9.996, 7.009], [0.641, 4.193, 9.025], [2.881, 5.613, 7.23], [8.422, 3.21, 10.944], [9.423, 0.849, 3.617]]}}, "structure_relaxed_by_dft": {"cubic_cell_side_angstrom": 11.073, "positions_angstrom": {"Al": [[3.801, 3.084, 5.556], [6.778, 8.614, 4.743], [3.485, 4.422, 2.778], [9.717, 7.334, 4.713], [1.702, 7.914, 6.012], [6.233, 2.999, 3.684], [7.909, 5.009, 5.514], [8.816, 5.186, 8.492], [3.746, 0.774, 4.178]], "Hf": [[0.784, 2.846, 1.354], [9.674, 9.111, 1.917], [6.748, 0.705, 5.504], [1.121, 1.193, 6.763], [4.604, 8.892, 10.542], [1.04, 9.815, 3.943]], "La": [[9.628, 9.719, 6.853], [3.196, 1.272, 9.482], [8.13, 7.808, 10.312], [6.51, 10.752, 1.803], [7.457, 6.018, 2.35], [0.782, 6.533, 1.592], [3.876, 7.768, 3.608], [5.915, 3.733, 7.941], [10.348, 0.135, 10.259], [3.757, 5.574, 10.753], [0.421, 4.22, 4.818]], "O": [[7.101, 10.234, 6.916], [2.473, 11.02, 7.603], [8.857, 0.771, 5.666], [10.144, 2.32, 0.377], [7.442, 4.298, 3.994], [3.259, 6.005, 2.087], [10.923, 1.995, 3.132], [3.689, 3.681, 7.168], [2.94, 3.212, 1.611], [3.097, 4.178, 4.429], [4.232, 0.741, 0.629], [6.21, 10.059, 10.527], [10.315, 8.155, 0.206], [4.938, 1.565, 3.104], [0.433, 10.877, 5.578], [6.968, 10.221, 4.092], [2.69, 1.722, 5.318], [1.057, 4.786, 7.011], [1.394, 2.388, 8.53], [7.12, 1.72, 7.314], [5.514, 7.136, 10.859], [0.721, 4.499, 2.594], [8.306, 1.402, 9.514], [10.745, 2.568, 6.179], [1.004, 4.308, 11.018], [8.383, 4.165, 6.989], [9.744, 7.314, 2.947], [10.018, 9.926, 3.805], [10.366, 6.099, 9.027], [0.022, 8.074, 5.551], [2.629, 9.276, 5.4], [7.476, 1.665, 3.7], [4.595, 3.279, 10.216], [9.755, 3.571, 8.965], [6.373, 5.62, 6.162], [7.811, 8.595, 1.4], [7.472, 4.475, 9.511], [6.897, 2.266, 0.872], [5.358, 8.376, 5.843], [7.861, 6.774, 8.188], [8.524, 9.783, 9.171], [0.611, 9.969, 1.777], [2.053, 7.681, 7.698], [4.219, 9.264, 1.488], [5.285, 4.099, 2.509], [8.674, 4.96, 0.792], [8.288, 8.061, 5.432], [2.679, 6.57, 5.453], [0.008, 9.244, 8.782], [1.504, 1.119, 0.344], [2.887, 10.007, 10.274], [10.478, 0.696, 7.972], [9.51, 5.643, 5.071], [2.149, 5.591, 9.126], [4.977, 0.356, 8.262], [2.646, 10.902, 3.22], [4.725, 5.922, 8.26], [8.928, 11.052, 1.72], [1.539, 7.998, 3.276], [4.903, 8.689, 8.442], [6.195, 7.547, 3.475], [4.762, 0.0, 5.406], [5.532, 2.691, 5.35], [2.161, 7.469, 10.901]], "Zr": [[6.041, 7.177, 7.388], [6.954, 11.061, 8.792], [9.15, 2.176, 7.43], [4.878, 2.53, 1.026], [2.501, 10.535, 1.115], [0.817, 7.593, 9.356], [4.081, 9.965, 6.995], [0.628, 4.191, 9.016], [2.882, 5.612, 7.225], [8.409, 3.215, 10.906], [9.402, 0.847, 3.606]]}}, "run_times": ["melt and quench on the learned potential PET-MAD-S 1.6 (with VASP's single points, to correct its pressure), 6 runs (98 to 104 atoms): 3,465 to 9,200 s each on 4 vCPUs (AMD EPYC, Intel Xeon).", "r²SCAN+rVV10 relaxation in VASP, 6 runs (98 to 104 atoms): 365 to 1,263 s each on 16 vCPUs (AMD EPYC, Intel Xeon).", "r²SCAN response to a field in VASP, 4 runs (98 to 104 atoms): 1,798 to 3,236 s each on 16 vCPUs (AMD EPYC, Intel Xeon).", "r²SCAN+rVV10 force constants in VASP, 4 runs (98 to 104 atoms): 718 to 1,515 s each on 16 vCPUs (AMD EPYC, Intel Xeon).", "r²SCAN+rVV10 elastic constants in VASP, 5 runs (98 to 104 atoms): 1,269 to 2,293 s each on 16 vCPUs (AMD EPYC, Intel Xeon).", "HSE06 levels in VASP, 4 runs (98 to 104 atoms): 253 to 560 s each on 16 vCPUs (AMD EPYC, Intel Xeon).", "r²SCAN optical spectrum in VASP, 4 runs (98 to 104 atoms): 790 to 1,367 s each on 16 vCPUs (AMD EPYC, Intel Xeon).", "r²SCAN+rVV10 elastic constants in VASP, with no result: 1,083 s on 16 vCPUs (Intel Xeon)."]}